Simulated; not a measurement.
{"formula": "Cd5SeS4", "space_group": "R3m", "property": "surface energy and band edges", "of": {"face": "(1 1 -2 3)", "terminations": ["Se, with Cd at 0.12 Å beneath it as cut", "Cd, with S at 0.10 Å, Cd at 0.41 Å, S at 0.51 Å, Cd at 0.81 Å, S at 0.91 Å, Cd at 1.22 Å and S at 1.32 Å beneath it as cut"]}, "method": {"name": "r²SCAN+rVV10 on a slab", "program": "dft"}, "notes": ["The slab's two sides differ, so its energy and stress are their means, and any pair of numbers is in the order of the terminations.", "The slab is bare and stoichiometric. A learned potential (PET-OMat) chose its cut.", "The remaining notes are on the crystal's structure and ground state.", "The gap in r²SCAN+rVV10 is typically 20 to 30% too narrow, by our tests."], "caution": "Some of these results are doubtful; see the notes after them.", "structure": {"cell": {"a": 4.171, "c": 51.13}, "sites": [["Cd", "3a", 0, 0, 0], ["Cd", "3a", 0, 0, 0.1965], ["Cd", "3a", 0, 0, 0.3987], ["Cd", "3a", 0, 0, 0.5955], ["Cd", "3a", 0, 0, 0.7976], ["Se", "3a", 0, 0, 0.6471], ["S", "3a", 0, 0, 0.0494], ["S", "3a", 0, 0, 0.2461], ["S", "3a", 0, 0, 0.4483], ["S", "3a", 0, 0, 0.8472]], "relaxed_in": "r²SCAN+rVV10", "starting_structure": "a calculated one from the Alexandria database", "slab": {"atoms": 80, "thickness_A": 16.6, "surface_cell": {"a": 7.22, "b": 17.21, "gamma": 94.0}}}, "values": {"mean_surface_energy_J_per_m2": null, "ionisation_energy_eV": null, "electron_affinity_eV": null}, "ground_state": {"method": "r²SCAN+rVV10", "program": "dft", "energy_above_hull_meV_per_atom": 7, "magnetic_order": "none"}, "notes_on_the_results": {"notes": ["As cut, the slab has an electric field inside, from a polar cut or from charge that passes between its sides, and it wasn't relaxed. Another termination of this face needn't have one. Such a field tilts a slab's levels, and makes its energy depend on its thickness. So its figures are unreliable, and none is given as a value.", "The cut breaks 6.4 Cd–S (2.54 Å) and 2.4 Cd–Se (2.61 to 2.64 Å) bonds per nm², for the two new faces together."], "on_the_method": {"known_error": "None applies, since it gives no value."}}, "run_times": {"this_property": ["The learned potential PET-OMat, first guess at the structure, which DFT may not use (10 atoms): 8 s on 4 vCPUs (AMD EPYC).", "The learned potential PET-OMat, screening and relaxations of candidate slabs, 4 runs (at most 128 atoms): from 33 s (1 face) to 3.3 min (14 faces) on 16 vCPUs (Intel Xeon), summing to 6.3 min.", "r²SCAN+rVV10 relaxation in a fixed cell, 4 runs (cell with vacuum): from 32 s (50 atoms, 3 k-points, 4 steps) to 81 s (80 atoms, 4 k-points, 4 steps) on 16 vCPUs (AMD EPYC), summing to 4.2 min.", "r²SCAN+rVV10 single point, 17 runs: from 20 s (50 atoms, 2 k-points, cell with vacuum) to 6.5 min (80 atoms, 32 k-points, cell with vacuum) on 16 vCPUs (AMD EPYC), summing to 36 min.", "r²SCAN+rVV10 single point, 4 runs (10 atoms): from 17 s (60 k-points) to 31 s (72 k-points) on 4 vCPUs, summing to 93 s.", "r²SCAN+rVV10 single point with band energies, 2 runs (80 atoms, cell with vacuum): 3.4 min (5 k-points, bands at 15 k-points) and 7.6 min (6 k-points, bands at 17 k-points) on 16 vCPUs (AMD EPYC).", "r²SCAN+rVV10 single point with band energies, 2 runs (10 atoms, bands at 1 k-point): 11 s (25 k-points) and 21 s (100 k-points) on 4 vCPUs.", "HSE06 single point (10 atoms, 100 k-points): 48 s on 16 vCPUs (AMD EPYC).", "HSE06 single point, 2 runs (50 atoms, cell with vacuum): 15 min (2 k-points) and 31 min (3 k-points) on 16 vCPUs (AMD EPYC).", "Together these used 28 vCPU-hours.", "These runs were for 6 cuts of its faces together."]}}